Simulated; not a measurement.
{"formula": "Ca3Co4Ga2", "space_group": "C2/m", "property": "magnetocrystalline anisotropy and orbital moments", "method": {"name": "r²SCAN with spin–orbit coupling, in the projected form, by second variation, summed by tetrahedra, without the spins' canting", "program": "dft", "known_error": "On 20 ferromagnetic metals in our tests, given their measured structures and orders, it had the measured easy direction for 16 and the anisotropy constant within a factor of two for 10, but another order can reverse its sign. r²SCAN has no unique form for spins that can tilt. On 60 random magnets with small cells, in the DFT code but with smearing, older PAW data and coarser k-meshes, the spin–orbit part in its multicollinear form, which we trust less, differed from the projected form's by a median of 21%, and had the other sign for 6."}, "notes": ["These values belong to the calculated collinear order, which may well not be the real one, and another order would have others.", "The anisotropy field is 2K/M, the magnetic hardness is √(K/μ₀M²), and the bound on the energy product is for a coercivity as large as that field.", "The anisotropy is for 0 K, and includes the dipolar energy. We haven't tested the orbital moments against measurements.", "An element's sites are numbered as they come in the structure.", "The remaining notes are on the crystal's structure and ground state.", "r²SCAN puts the magnetic metals Cr, Fe and Co too low in energy beside many of their compounds, so one that has been made can seem unstable, most of all where that element is among its competing phases.", "r²SCAN can give a metal moments that are too large, or that the real one lacks, and can choose the wrong order."], "caution": "The crystal's structure or ground state is in some doubt; see the notes after the results.", "values": {"anisotropy_constant_MJ_per_m3": 0.46, "anisotropy_energy_meV_per_magnetic_atom": 0.12, "easy_axis": "[1 0 −0.41]", "hard_axis": "[0.44 0 1]", "direction_is_clear_of_the_k_point_error": true, "anisotropy_field_T": 4.0, "magnetic_hardness_parameter": 2.63, "bound_on_the_energy_product_kJ_per_m3": 17, "spin_magnetisation_T": 0.29, "orbital_moments_μB": {"spins along [1 0 −0.41]": {"Ca1": 0.001, "Co1": 0.076, "Co2": 0.065, "Ga": -0.003}, "spins along b": {"Ca1": -0.003, "Co1": 0.068, "Co2": 0.058, "Ga": 0.006}}}, "structure": {"cell": {"a": 10.455, "b": 4.179, "c": 8.151, "beta": 107.28}, "sites": [["Ca", "2a", 0, 0, 0], ["Ca", "4i", 0.3752, 0, 0.6227], ["Co", "4i", 0.0851, 0, 0.6332], ["Co", "4i", 0.2399, 0, 0.9214], ["Ga", "4i", 0.3211, 0, 0.2329]], "relaxed_in": "r²SCAN", "starting_structure": "a calculated one from the Open Quantum Materials Database"}, "ground_state": {"method": "r²SCAN", "program": "dft", "energy_above_hull_meV_per_atom": 128, "magnetic_order": "ferromagnetic", "kind_of_order_is_decided_in_this_method": false}, "notes_on_the_results": {"notes": ["Spin–orbit coupling is added to the collinear state by second variation. In r²SCAN the spin moments within atomic spheres are Ca1 −0.08, Ca2 −0.11, Co1 1.38, Co2 1.53, Ga −0.05 μB.", "The easiest direction is [1 0 −0.41]. Spins along b cost 0.122 meV per magnetic atom more, and along [0.44 0 1], the hardest, 0.260. The barrier between the first two is K = 0.46 MJ/m³, to within about 0.01 from the k-points and how they are summed.", "In meV per magnetic atom, the energy along b less that along [1 0 −0.41] is made of +0.137 from spin–orbit coupling in second variation with smearing, −0.004 from removing the smearing and −0.011 from the dipolar fields between the atoms (without a sample's shape). Half the change in each element's spin–orbit energy is Ca −0.002, Co +0.144, Ga −0.005. That splits what two elements cause together equally between them, and would add up to the first part if second order were exact.", "Orbital moments are means over a site's atoms, projected on orthogonalised (Löwdin) atomic orbitals, in second variation, and positive where parallel to the atom's spin.", "The dipolar part is summed over the spin density of the run without spin–orbit coupling. It leaves out each atom's field on itself, taking an atom to be all the points that lie nearest to it. With touching spheres as the atoms, it would be −0.014 meV per magnetic atom, in place of −0.011.", "In its projected form, r²SCAN sees the spin density only along the direction that is being tested, so a tilt of the spins away from that direction has no exchange field. Symmetry lets the spins cant when they lie along some of these directions. The projected form leaves out the energy of that canting, which can exceed the whole anisotropy, and reverse its sign.", "The finest k-mesh has 1,920 points. The directions' energies are summed on it by tetrahedra, which have no smearing but converge more slowly with the k-mesh. The density, the spin and orbital moments and the elements' shares have a Gaussian smearing of 0.1 eV. The PAW data and the cutoff, of 561 eV, are the defaults of the DFT code.", "The remaining notes are on the crystal's structure and ground state.", "The magnetic order is undecided, since the lowest states are too close to rank with confidence."]}, "run_times": {"this_property": ["r²SCAN single point (9 atoms, 240 k-points, spin-polarised): 56 s on 4 vCPUs (Intel Xeon).", "NumPy and SciPy, dipolar sum over the spin density: 7 s on 4 vCPUs (Intel Xeon).", "r²SCAN single point with force-theorem magnetic anisotropy, continued from the converged state (9 atoms, 240 k-points, 1,920-point k-mesh for the non-self-consistent bands, spin-polarised): 8.8 min on 4 vCPUs (Intel Xeon).", "Together these used 40 vCPU-minutes."]}}